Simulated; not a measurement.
{"formula": "La6SnBi", "space_group": "P4/mmm", "property": "surface energy and work function", "of": {"face": "(1 0 1)", "termination": "half a plane of LaBi, with 2 La at 1.13 Å beneath it as cut"}, "method": {"name": "r²SCAN on a slab", "program": "dft", "known_error": "In our r²SCAN tests, work functions were 0.2 eV too low on average and up to 0.7 (37 faces of 16 crystals), and five elements' mean surface energies within 21% of measurement; compounds' are untested."}, "notes": ["The surface stress is rough: in our test on one face of a metal, it went from 0.8 to 1.9 N/m with the mesh and the thickness.", "The cut leaves half of one plane on each side, and a face that ends in a whole plane can have very different values.", "The slab is bare and stoichiometric. A learned potential (PET-OMat) chose its cut and starting positions, from which r²SCAN relaxed it. A reconstruction may have been missed, and no other thickness was tried.", "The values leave out spin–orbit coupling."], "structure": {"cell": {"a": 5.055, "c": 10.117}, "sites": [["La", "1a", 0, 0, 0], ["La", "1b", 0, 0, 0.5], ["La", "4i", 0, 0.5, 0.246], ["Sn", "1c", 0.5, 0.5, 0], ["Bi", "1d", 0.5, 0.5, 0.5]], "relaxed_in": "r²SCAN", "starting_structure": "a calculated one from the Alexandria database", "slab": {"atoms": 48, "thickness_A": 13.6, "surface_cell": {"a": 10.11, "b": 11.31, "gamma": 90.0}}}, "values": {"surface_energy_J_per_m2": 0.83, "work_function_eV": 2.93, "tensile_surface_stress_averaged_over_directions_N_per_m": 1.3, "outer_atoms_move_out_from_slab_middle_A": {"Bi": -0.3, "La": -0.52}}, "ground_state": {"method": "r²SCAN", "program": "dft", "energy_above_hull_meV_per_atom": 40, "magnetic_order": "none"}, "notes_on_the_results": {"notes": ["Relaxing forms new La–La bonds of 3.89 Å in place of severed ones.", "The cut breaks 17.5 La–La (3.55 to 3.60 Å), 10.5 La–Bi (3.57 to 3.60 Å) and 7.0 La–Sn (3.55 to 3.57 Å) bonds per nm², for the two new faces together.", "Another cut of this face gives 0.88 J/m², as the mean of its two sides."]}, "run_times": {"this_property": ["The learned potential PET-OMat, first guess at the structure, which DFT may not use (8 atoms): 12 s on 4 vCPUs (AMD EPYC).", "The learned potential PET-OMat, screening and relaxations of candidate slabs, 3 runs (at most 112 atoms): from 27 s (1 face) to 3.6 min (13 faces) on 16 vCPUs (AMD EPYC), summing to 5.0 min.", "r²SCAN relaxation in a fixed cell, 4 runs (cell with vacuum): from 55 s (16 atoms, 64 k-points, 5 steps) to 15 min (48 atoms, 16 k-points, 9 steps) on 16 vCPUs (Intel Xeon), summing to 22 min.", "r²SCAN single point, 5 runs: from 63 s (16 atoms, 121 k-points, cell with vacuum) to 5.7 min (48 atoms, 30 k-points, cell with vacuum) on 16 vCPUs (Intel Xeon), summing to 12 min.", "r²SCAN single point, 3 runs (8 atoms): from 41 s (847 k-points) to 1.7 min (825 k-points) on 4 vCPUs (Intel Xeon), summing to 3.7 min.", "Together these used 10 vCPU-hours.", "These runs were for 4 cuts of its faces together."]}}